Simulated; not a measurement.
{"reaction": "[AlMe2(NEt2)]2 → 2 AlMe2(NEt2)", "what": "Splitting the dimer of (diethylamido)dimethylaluminium, in the gas", "ligands": {"Me": "methyl", "NEt2": "diethylamido"}, "about": "Each species is calculated as one uncharged molecule in vacuum, in its lowest form found, whatever its form in a real solid, liquid or vapour. Molecules are chosen to fill series, and some have never been made.", "series": ["Splitting the dimer of MMe2(NEt2), in the gas", "Splitting the dimer of Al(NEt2)Z2, in the gas", "Splitting the dimer of AlMe2Z, in the gas"], "method": {"program": "The DFT code, in Gaussian basis sets, with all electrons and scalar relativity (X2C).", "structures": "Shapes, conformers and spins were searched with the learned potential OrbMol-v2. The lowest few of each spin were then relaxed in PBE0-D3(BJ), which also gave the harmonic vibrations. That used x2c-TZVPPall on C and H, and the energies' basis on other atoms.", "energies": "Single points on those structures, each with a search for lower electronic states, in x2c-TZVPPall (quadruple zeta from K on) with added diffuse functions, and with no counterpoise correction. Open shells are unrestricted, and so is a singlet where that lowers it. Each species has the spin that is lowest in ωB97M-V, which is the main method. ωB97M(2) is a double hybrid.", "CCSD(T)": "On restricted Hartree–Fock orbitals, in x2c-TZVPPall, plus MP2's change on going to x2c-QZVPPall with added diffuse functions. Hf to Hg instead have cc-pwCVTZ-PP and cc-pwCVQZ-PP, with core potentials. The valence is correlated, with any shells just under it, and the rest is frozen. It isn't extrapolated to a complete basis.", "thermal_terms": "An ideal gas at 1 bar, of rigid rotors with PBE0-D3(BJ)'s unscaled harmonic vibrations. The entropy of modes under about 100 cm⁻¹ is damped by Grimme's formula. Only one conformer counts, so entropies and free energies of floppy molecules are rough. All the methods share these terms, and the spin–orbit shift.", "charges_and_bond_orders": "Intrinsic charges and spin populations come from the DFT code's own form of intrinsic atomic orbitals, and bond orders are Wiberg–Mayer indices in similar orbitals.", "spin_orbit_coupling": "Only degenerate radicals' first-order lowering is counted, from their PBE0 orbitals, or for a free atom from the DFT code's built-in PBE atom."}, "check_against_measurements": "This reaction counts as unchecked, as the check had too few cases like it. On 20 measured enthalpies of splitting dimers (halides of Li, Na, K, Al, Ga, In, Sn and Fe, and Al2Me6), ωB97M-V is off by a mean of 5 kJ/mol (3.1%), and passes the marks that were set beforehand.", "check_of_the_search": "Of 139 random reactions that were searched again, with 2.5 times the effort and other random starts, 0 of 263 species and 2 of 32 saddles came out over 4 kJ/mol lower. The largest fall in a barrier was 41 kJ/mol (13%). The reaction enthalpies moved by a mean of 0.1 kJ/mol (0.04%). That leaves out 1 whose repeat hadn't ended.", "products_less_reactants": {"enthalpy_at_298_K_kJ_per_mol": {"ωB97M-V": 236.1, "PBE0-D3(BJ)": 231.9, "r²SCAN-D4": 229.4, "ωB97M(2)": 229.2, "CCSD(T)": 231.3}, "agreement": "The 5 values agree on its sign. They span 7 kJ/mol, or 3% of ωB97M-V's.", "its_parts_kJ_per_mol": {"ωB97M-V electronic energy": 245.4, "spin–orbit shift": 0.0, "PBE0-D3(BJ) zero-point energy": -15.6, "heating to 298 K": 6.2}, "PBE0-D3(BJ)_entropy_at_298_K_J_per_mol_K": 259, "ωB97M-V_Gibbs_energy_at_1_bar_kJ_per_mol": {"298 K": 159, "500 K": 113, "700 K": 70}, "D3(BJ)_dispersion's_part_of_PBE0's_value_kJ_per_mol": 54.0}, "ceilings_on_the_rate": {"method": "A rough ceiling, as no path was searched: the equilibrium constant, times the rate at which the two products would rejoin if every collision of hard spheres 5 Å across did so, and at most kT/h. A barrier to rejoining, a change of spin or the need to line up makes the real rate lower, perhaps by powers of ten. It's the forward rate alone, in the high-pressure limit, so a small molecule at a reactor's pressure can be far slower, and a surface far faster. The rates aren't checked against measurements, and an error of 10 kJ/mol changes one 8-fold at 300 °C. The methods share their entropies, whose error can be tenfold too, and isn't in the spread.", "200 °C": {"log10_of_the_rate_per_s": {"ωB97M-V": -3.8, "PBE0-D3(BJ)": -3.3, "r²SCAN-D4": -3.0, "ωB97M(2)": -3.0, "CCSD(T)": -3.2}, "spread_across_methods_in_powers_of_ten": 0.8, "in_ωB97M-V": {"set_by": "the products' parting", "ΔH_kJ_per_mol": 234, "log10_of_the_prefactor_of_exp(−ΔH/RT)_per_s": 22.1}}, "300 °C": {"log10_of_the_rate_per_s": {"ωB97M-V": 0.5, "PBE0-D3(BJ)": 0.9, "r²SCAN-D4": 1.1, "ωB97M(2)": 1.1, "CCSD(T)": 0.9}, "spread_across_methods_in_powers_of_ten": 0.6, "in_ωB97M-V": {"set_by": "the products' parting", "ΔH_kJ_per_mol": 233, "log10_of_the_prefactor_of_exp(−ΔH/RT)_per_s": 21.7}}, "400 °C": {"log10_of_the_rate_per_s": {"ωB97M-V": 3.4, "PBE0-D3(BJ)": 3.7, "r²SCAN-D4": 3.9, "ωB97M(2)": 3.9, "CCSD(T)": 3.8}, "spread_across_methods_in_powers_of_ten": 0.5, "in_ωB97M-V": {"set_by": "the products' parting", "ΔH_kJ_per_mol": 231, "log10_of_the_prefactor_of_exp(−ΔH/RT)_per_s": 21.4}}}, "species": [{"species": "[AlMe2(NEt2)]2", "name": "(diethylamido)dimethylaluminium dimer", "formula": "C12H32Al2N2", "spin": "singlet", "starts_relaxed": {"by the learned potential": 84, "by DFT, until clearly higher": 2}, "in_PBE0-D3(BJ)": {"bonds_to_the_centre": [{"ligand": "Me", "count": 4, "distances_Å": {"Al–C": 1.97}, "bond_order": 0.8, "relaxed_force_constant_N_per_m": 216, "ligand's_intrinsic_charge_e": -0.4}, {"ligand": "NEt2", "count": 2, "binds": "bridging", "distances_Å": {"Al–N": [1.971, 1.982]}, "sum_of_those_bonds'_orders": 1.01, "ligand's_intrinsic_charge_e": -0.26}], "angles_degrees": {"C–Al–C": [118], "C–Al–N": [109, 111, 115], "N–Al–N": [89]}, "distance_between_the_centres_Å": 2.778, "bond_order_between_the_centres": 0.06, "centre's_charge_e": {"intrinsic": 1.07, "Bader": 2.38}, "dipole_moment_D": 0.99, "highest_filled_level_eV": -6.94, "orbital_gap_eV": 6.61, "zero_point_energy_kJ_per_mol": 1119.0, "entropy_at_298_K_J_per_mol_K": 669, "strongest_harmonic_infrared_bands_[cm⁻¹,km/mol]": [[708, 386], [713, 252], [1182, 110], [1222, 195], [3130, 153]], "atoms_Å": "Al 0.000 0.000 0.000; C 0.147 -1.671 -1.033; H -0.017 -1.556 -2.108; H 1.146 -2.104 -0.912; H -0.561 -2.427 -0.681; C 0.101 -0.125 1.963; H 0.184 0.832 2.486; H -0.797 -0.619 2.350; H 0.949 -0.740 2.280; C -3.299 2.748 0.177; C -2.137 1.849 0.553; N -1.578 1.059 -0.562; C -2.604 0.251 -1.245; C -3.339 -0.718 -0.338; H -3.038 3.409 -0.651; H -4.184 2.177 -0.107; H -3.573 3.371 1.031; H -1.330 2.466 0.957; H -2.437 1.186 1.370; H -2.105 -0.307 -2.037; H -3.328 0.904 -1.745; H -2.641 -1.378 0.183; H -4.010 -1.344 -0.929; H -3.942 -0.207 0.414; Al -0.417 2.113 -1.755; C -0.524 4.065 -1.517; H -0.606 4.403 -0.481; H -1.373 4.488 -2.063; H 0.373 4.537 -1.933; C -0.558 1.407 -3.588; H -0.395 0.329 -3.672; H 0.153 1.891 -4.264; H -1.555 1.607 -3.994; C 2.925 1.919 -2.515; C 2.189 0.848 -1.732; N 1.160 1.369 -0.815; C 1.715 2.321 0.169; C 2.875 1.787 0.986; H 3.527 2.562 -1.872; H 2.229 2.552 -3.069; H 3.598 1.453 -3.238; H 2.911 0.237 -1.181; H 1.691 0.173 -2.428; H 2.016 3.246 -0.333; H 0.906 2.604 0.847; H 3.761 1.612 0.374; H 3.147 2.512 1.755; H 2.612 0.853 1.484"}}, {"species": "AlMe2(NEt2)", "name": "(diethylamido)dimethylaluminium", "formula": "C6H16AlN", "spin": "singlet", "starts_relaxed": {"by the learned potential": 32, "by DFT, until clearly higher": 3}, "in_PBE0-D3(BJ)": {"bonds_to_the_centre": [{"ligand": "Me", "count": 2, "distances_Å": {"Al–C": 1.956}, "bond_order": 0.83, "relaxed_force_constant_N_per_m": 228, "ligand's_intrinsic_charge_e": -0.38}, {"ligand": "NEt2", "count": 1, "distances_Å": {"Al–N": 1.782}, "bond_order": 0.93, "relaxed_force_constant_N_per_m": 368, "ligand's_intrinsic_charge_e": -0.36}], "angles_degrees": {"C–Al–C": [125], "C–Al–N": [118]}, "centre's_charge_e": {"intrinsic": 1.13, "Bader": 2.33}, "dipole_moment_D": 0.31, "highest_filled_level_eV": -6.12, "orbital_gap_eV": 5.76, "zero_point_energy_kJ_per_mol": 551.7, "entropy_at_298_K_J_per_mol_K": 464, "strongest_harmonic_infrared_bands_[cm⁻¹,km/mol]": [[711, 105], [747, 129], [1216, 151], [3006, 91], [3121, 174]], "atoms_Å": "Al 0.000 0.000 0.000; C -1.043 -1.108 1.229; H -1.715 -1.789 0.698; H -1.650 -0.505 1.907; H -0.390 -1.732 1.848; C 0.197 1.941 0.147; H -0.196 2.322 1.093; H 1.243 2.251 0.074; H -0.340 2.456 -0.656; C 3.147 -0.262 -2.084; C 1.650 -0.104 -2.311; N 0.832 -0.816 -1.348; C 0.744 -2.245 -1.573; C -0.196 -2.635 -2.705; H 3.427 0.133 -1.105; H 3.452 -1.309 -2.122; H 3.716 0.276 -2.847; H 1.399 0.960 -2.266; H 1.404 -0.422 -3.332; H 0.399 -2.724 -0.651; H 1.739 -2.664 -1.768; H 0.106 -2.184 -3.652; H -0.209 -3.719 -2.845; H -1.214 -2.305 -2.487"}}], "notes_on_the_results": {"remarks": ["The dimer is bridged by 2 NEt2."]}, "run_times": ["search over shapes, conformers and spins, with the learned potential OrbMol-v2, 2 runs (24 to 48 atoms): 209 to 1,091 s each on 4 vCPUs (AMD EPYC).", "PBE0-D3(BJ) relaxations and vibrations, in the DFT code (48 atoms): 691 s on 16 vCPUs (AMD EPYC).", "single points in four functionals, with PBE0's charges and bond orders, in the DFT code (48 atoms): 417 s on 16 vCPUs (AMD EPYC).", "PBE0-D3(BJ) relaxations and vibrations, in the DFT code (24 atoms): 151 s on 8 vCPUs (AMD EPYC).", "single points in four functionals, with PBE0's charges and bond orders, in the DFT code (24 atoms): 91 s on 8 vCPUs (AMD EPYC).", "CCSD(T) in a triple-zeta basis, and MP2 in a quadruple-zeta one, in the DFT code (48 atoms): 200 s on one H200.", "CCSD(T) in a triple-zeta basis, and MP2 in a quadruple-zeta one, in the DFT code (24 atoms): 264 s on 32 vCPUs (AMD EPYC)."]}